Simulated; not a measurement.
{"formula": "Ag2TiF8", "space_group": "P-3m1", "property": "band gap and magnetic moments under pressure", "method": {"name": "r²SCAN, from cells of slightly less and more volume with the shape and atoms relaxed, at 0 K", "program": "dft", "known_error": "In our tests of r²SCAN on nine mostly stiff crystals without moments, the gap's dE/d ln V was on average 1.0 eV from the measured one and its dE/dP 7 meV per GPa, though a soft crystal's error per GPa can be many times that, and those tests say nothing of a magnet's slopes."}, "notes": ["The remaining notes are on the crystal's structure and ground state.", "r²SCAN can choose the wrong magnetic order, or give one to a crystal that really has none."], "caution": "Some of these results are doubtful; see the notes after them.", "structure": {"cell": {"a": 6.531, "c": 4.146}, "sites": [["Ag", "2d", "1/3", "2/3", 0.2469], ["Ti", "1a", 0, 0, 0], ["F", "2d", "1/3", "2/3", 0.7472], ["F", "6i", 0.1384, 0.8616, 0.2461]], "relaxed_in": "r²SCAN", "starting_structure": "a calculated one from the Alexandria database"}, "values": {"gap_slope_with_pressure_meV_per_GPa": -0.3, "gap_slope_with_log_volume_eV": 0.02, "least_direct_gap_slope_with_log_volume_eV": -0.13, "log_moment_slope_with_log_volume": 0.38, "hydrostatic_bulk_modulus_GPa": 81.0}, "ground_state": {"method": "r²SCAN", "program": "dft", "energy_above_hull_meV_per_atom": 70, "band_gap_eV": 0.82, "magnetic_order": "antiferromagnetic"}, "notes_on_the_results": {"notes": ["With 2% less and more volume (steps of 0.02 in ln V), and the shape and atoms relaxed, in the same magnetic order, the pressure changes by +1.70 and −1.54 GPa, which is a bulk modulus of 81.0 GPa. Each 1% of volume changes a by 0.37% and c by 0.25%.", "The r²SCAN gap changes by −2 meV when squeezed and by −1 meV when stretched, so dE/d ln V is 0.02 eV and dE/dP is −0.3 meV per GPa. The two sides differ, so that slope is rough.", "The least direct gap changes by +1 meV when squeezed and by −4 meV when stretched, so its dE/d ln V is −0.13 eV and its dE/dP is 1.6 meV per GPa. The two sides differ, so that slope is rough.", "The integral of the spin density's size, which is 0.10 μB per atom, changes by −0.80% when squeezed and by +0.72% when stretched, so d ln m/d ln V is 0.38.", "In this method a strain lowers the structure's energy, so it is mechanically unstable, and these results are for it with its symmetry kept.", "A slope of under 1 eV in the volume is within the method's error, so even its sign is unsure.", "The remaining notes are on the crystal's structure and ground state.", "Without a U, the gap in r²SCAN of a compound with moments on an open d shell can be several times too narrow."]}, "run_times": {"this_property": ["r²SCAN relaxation in a fixed cell, 5 runs (22 atoms, 144 k-points, spin-polarised): from 18 s (1 step) to 62 s (4 steps) on 16 vCPUs, summing to 2.7 min.", "r²SCAN single point with band energies, 3 runs (22 atoms, 144 k-points, spin-polarised): from 14 s (bands at 16 k-points) to 27 s (bands at 37 k-points) on 16 vCPUs, summing to 58 s.", "Together these used 59 vCPU-minutes."]}}